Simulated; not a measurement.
{"formula": "Sc2Pt3CuSi4", "space_group": "P-4m2", "property": "Bader charges", "method": {"name": "r²SCAN, with Bader's analysis of the density", "program": "our DFT code", "known_error": "In our tests on over 100 crystals, our DFT code's and VASP's mean charges of an element differed by 0.01 e in the median, and by about 0.3 e at most, in perchlorates, where our DFT code's match a calculation with all the electrons."}, "notes": ["Sites are numbered by element in the order of the structure's list, and are given only where an element's atoms differ by 0.05 e or more.", "A Bader charge is not an oxidation state: in a salt it's usually smaller, and in an alloy it also counts how the atoms share the space.", "Our own script averages the atoms' charges, and gives any maximum of the density on a bond between two like atoms of a non-metal or metalloid to those atoms.", "Electrons between the atoms, as in an electride, count as an atom's unless the density has a maximum there.", "The values leave out spin–orbit coupling."], "structure": {"cell": {"a": 3.9, "c": 10.433}, "sites": [["Sc", "2g", 0, 0.5, 0.2306], ["Pt", "1a", 0, 0, 0], ["Pt", "2g", 0, 0.5, 0.6368], ["Cu", "1b", 0.5, 0.5, 0], ["Si", "1c", 0.5, 0.5, 0.5], ["Si", "1d", 0, 0, 0.5], ["Si", "2g", 0, 0.5, 0.8623]], "relaxed_in": "r²SCAN", "starting_structure": "a calculated one from the Alexandria database"}, "values": {"mean_charges_e": {"Sc": 1.66, "Pt": -2.23, "Cu": -0.11, "Si": 0.87}, "charges_of_unlike_sites_e": {"Pt1": -1.75, "Pt2": -2.47, "Si1": 1.31, "Si2": 1.29, "Si3": 0.44}, "mean_basin_volumes_Å3": {"Sc": 11.3, "Pt": 25.2, "Cu": 12.7, "Si": 12.0}}, "ground_state": {"method": "r²SCAN", "program": "our DFT code", "energy_above_hull_meV_per_atom": 2, "magnetic_order": "none"}, "run_times": {"this_property": ["Our DFT code, r²SCAN single point with Bader charges (10 atoms, 588 k-points): 32 s on 4 vCPUs (AMD EPYC)."]}}